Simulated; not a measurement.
{"formula": "KFeAlH6", "space_group": "P312", "property": "Bader charges", "method": {"name": "r²SCAN, with Bader's analysis of the density", "program": "our DFT code", "known_error": "In our tests on over 100 crystals, our DFT code's and VASP's mean charges of an element differed by 0.01 e in the median, and by about 0.3 e at most, in perchlorates, where our DFT code's match a calculation with all the electrons."}, "notes": ["A Bader charge is not an oxidation state: in a salt it's usually smaller, and in an alloy it also counts how the atoms share the space.", "Our own script averages the atoms' charges, and gives any maximum of the density on a bond between two like atoms of a non-metal or metalloid to those atoms.", "The remaining notes are on the crystal's structure and ground state.", "The gap in r²SCAN is typically 20 to 30% too narrow, by our tests."], "structure": {"cell": {"a": 4.295, "c": 5.839}, "sites": [["K", "1a", 0, 0, 0], ["Fe", "1d", "1/3", "2/3", 0.5], ["Al", "1f", "2/3", "1/3", 0.5], ["H", "6l", 0.0391, 0.3821, 0.3328]], "relaxed_in": "r²SCAN", "starting_structure": "a calculated one from the Alexandria database"}, "values": {"mean_charges_e": {"K": 0.83, "Fe": 0.42, "Al": 2.36, "H": -0.6}, "mean_basin_volumes_Å3": {"K": 21.8, "Fe": 11.7, "Al": 4.6, "H": 9.1}}, "ground_state": {"method": "r²SCAN", "program": "our DFT code", "energy_above_hull_meV_per_atom": 0, "magnetic_order": "none"}, "run_times": {"this_property": ["Our DFT code, r²SCAN single point with Bader charges (9 atoms, 375 k-points): 11 s on 4 vCPUs (Intel Xeon)."]}}